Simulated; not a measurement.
{"formula": "ZrCu6Si2", "space_group": "P4/mmm", "property": "relaxed structure and formation energy", "method": {"name": "r²SCAN", "program": "dft", "known_error": "On alloys and other crystals with few anions or none in our tests, it missed measured formation enthalpies by 0.05 eV per atom and volumes by 1.5% on average. Its competing phases and elements may have used any of our builds. Put on one zero, their energies agreed within 0.13 meV per atom in nine of ten, but about one magnetic run in fifty ended in another state."}, "notes": ["A learned potential took the relaxation's first steps, and DFT finished it. No distortion of lower symmetry was looked for, except any that an order of spins or orbitals brings, so the crystal may be unstable against one.", "The hull is built from a list of measured and predicted phases of these elements, in the same method. Most of those were relaxed by a learned potential and then loosely by DFT, which in a few left the potential's cell as it was.", "In our tests the cohesive energies of 22 transition metals missed by 0.4 eV per atom on average, and a compound carries its elements' errors in proportion.", "The states at the Fermi level are averaged over about 0.1 eV.", "A label such as Cu1 counts that element's sites, in the structure's order.", "The formation energy is relative to ω-Zr (lower in r²SCAN than its usual form), fcc Cu and diamond Si.", "Our list of phases has no other structure of this formula, so none was compared."], "values": {"formation_energy_eV_per_atom": -0.257, "energy_above_hull_meV_per_atom": 44, "cohesive_energy_eV_per_atom": 4.52, "band_gap_eV": 0.0, "states_at_fermi_level_per_eV_per_atom": 0.35, "unenhanced_sommerfeld_coefficient_mJ_per_K2_per_mol_of_atoms": 0.82, "density_g_per_cm3": 7.48, "volume_Å3_per_atom": 13.05, "magnetic_order": "none", "dimensions_of_bonding": 3, "is_polar": false, "nearest_neighbours_Å": {"Si–Si": 2.3, "Cu–Si": 2.31, "Cu–Cu": 2.53, "Zr–Si": 2.88}, "neighbours": {"Zr": "8 Si at 2.88 Å, 8 Cu at 3.13 Å and 4 Zr at 3.73 Å", "Cu1": "12 Cu (8 at 2.53 and 4 at 2.64 Å) [cuboctahedron]", "Cu2": "12 Cu (8 at 2.53 and 4 at 2.64 Å) [cuboctahedron]", "Cu3": "2 Si at 2.31 Å, 8 Cu (4 at 2.53 and 4 at 2.64 Å) and 2 Zr at 3.13 Å", "Si": "1 Si at 2.30 Å, 4 Cu at 2.31 Å and 4 Zr at 2.88 Å"}, "lowest_mixture_of_other_formulas": [{"formula": "ZrCu4Si2", "space_group": "P4_2/mnm", "share_of_atoms": 0.778, "formation_energy_eV_per_atom": -0.387, "structure_is_from": "Alexandria"}, {"formula": "Cu", "share_of_atoms": 0.222}], "energy_above_that_mixture_meV_per_atom": 44}, "structure": {"cell": {"a": 3.734, "c": 8.424}, "sites": [["Zr", "1a", 0, 0, 0], ["Cu", "1b", 0, 0, 0.5], ["Cu", "1d", 0.5, 0.5, 0.5], ["Cu", "4i", 0, 0.5, 0.2978], ["Si", "2h", 0.5, 0.5, 0.1365]], "relaxed_in": "r²SCAN", "before_relaxation": {"source": "a calculated one from the Alexandria database", "space_group": "P4/mmm", "cell": {"a": 3.747, "c": 8.611}, "sites": [["Zr", "1a", 0, 0, 0], ["Cu", "1b", 0, 0, 0.5], ["Cu", "1d", 0.5, 0.5, 0.5], ["Cu", "4i", 0, 0.5, 0.2955], ["Si", "2h", 0.5, 0.5, 0.1342]]}}, "notes_on_the_results": {"notes": ["The relaxed crystal is itself among the listed phases, one from Alexandria.", "No lower state came from starting with parallel or opposed spins."]}, "run_times": {"relaxation_and_ground_state": ["The learned potential PET-MAD, first guess at the structure, which DFT may not use (9 atoms): 6 s on 4 vCPUs (AMD EPYC).", "r²SCAN single point, 9 runs: from 5 s (9 atoms, 256 k-points, light settings) to 32 s (18 atoms, 128 k-points, spin-polarised, light settings) on 4 vCPUs, summing to 2.3 min.", "r²SCAN single point (18 atoms, 128 k-points, spin-polarised, light settings): 7 s on 16 vCPUs (AMD EPYC).", "r²SCAN relaxation, 2 runs (9 atoms, 6 steps): 19 s (294 k-points) and 24 s (726 k-points) on 4 vCPUs (Intel Xeon 6975P-C).", "r²SCAN single point with band energies (9 atoms, 384 k-points, bands at 186 k-points): 35 s on 4 vCPUs (AMD EPYC 7R43).", "Together these used 17 vCPU-minutes."]}}